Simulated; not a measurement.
{"formula": "Li3Pa3USe8", "space_group": "R-3m", "property": "band gap", "method": {"name": "HSE06, without phonons or spin–orbit coupling", "program": "dft", "known_error": "In our tests HSE06 left no gap in two magnets that are measured to have one of about 1 eV or more."}, "notes": ["The calculation keeps the crystal's symmetry, so it could miss a gap that needs orbitals or charges to order, or atoms to pair.", "The remaining notes are on the crystal's structure and ground state.", "Few compounds of Pa have been made, so a missing competing phase is likelier than usual.", "A partly filled 5f shell has several states in r²SCAN, and a calculation can end in one that is up to 0.1 eV per atom above the lowest, with another gap and another ranking of the magnetic orders.", "The ground state's moments on protactinium and uranium are the spins alone, without the orbital moments that spin–orbit coupling brings. The real moments on protactinium and uranium, and their order, may be quite different, or they may vanish.", "r²SCAN puts the filled 5f levels of protactinium and uranium too high and the empty ones too low, which can close a gap, and then makes its magnetic order unreliable.", "r²SCAN can give a metal moments that are too large, or that the real one lacks, and can choose the wrong order."], "values": {"band_gap_eV": 0.0}, "structure": {"cell": {"a": 8.193, "c": 19.789}, "sites": [["Li", "9d", 0.5, 0, 0.5], ["Pa", "9e", 0.5, 0, 0], ["U", "3a", 0, 0, 0], ["Se", "6c", 0, 0, 0.2466], ["Se", "18h", 0.1662, 0.8338, 0.5815]], "relaxed_in": "r²SCAN", "starting_structure": "a calculated one from the Alexandria database"}, "ground_state": {"method": "r²SCAN", "program": "dft", "energy_above_hull_meV_per_atom": 50, "band_gap_eV": 0.0, "band_gap_with_spin_orbit_eV": 0.0, "magnetic_order": "ferromagnetic"}, "notes_on_the_results": {"notes": ["It isn't counted as a half-metal in HSE06: the minority spin has a gap of 2.63 eV, but the Fermi level lies at or beyond its upper edge.", "The remaining notes are on the crystal's structure and ground state.", "Spin–orbit coupling takes the ground state's density of states at the Fermi level from 0.37 to 0.46 per eV per atom."]}, "run_times": {"this_property": ["HSE06 single point with band energies (15 atoms, 50 k-points, bands at 6 k-points, spin-polarised): 41 min on 16 vCPUs (Intel Xeon).", "HSE06 single point with band energies, 3 runs (15 atoms, 50 k-points, bands at 6 k-points, spin-polarised): 17 to 63 min each on 32 vCPUs (Intel Xeon), summing to 2.2 h.", "PBEsol+U single point, 7 runs (15 atoms, 9 k-points, spin-polarised): 28 s to 16 min each on 4 vCPUs (Intel Xeon), summing to 65 min.", "PBEsol+U search for the lowest filling of the orbitals (15 atoms, 9 k-points, spin-polarised, light settings): 8.2 min on 4 vCPUs (Intel Xeon).", "Together these used 87 vCPU-hours."]}}